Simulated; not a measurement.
{"formula": "BaIr2Zn2B", "space_group": "P4/mmm", "property": "orbital make-up of the electronic states", "method": {"name": "r²SCAN, with Löwdin's projections of the states", "program": "our DFT code", "known_error": "In our tests on 61 crystals, our DFT code and VASP agreed within 0.05 eV on a centre and 1 point on a share nine times in ten, but another choice of orbitals often changes a share by 10 to 60% of itself, and typically moves a centre by 0.1 eV, or by 0.3 for an early metal's d and 0.7 for a metal's p."}, "notes": ["Our DFT code projects the states on free atoms' orbitals, made orthogonal by Löwdin's method, and our own script averages over energy, so counts and shares are approximate.", "A shell's centre is the mean energy of the middle 80% of its filled states, over all its element's atoms, and its marks are the means around their 10% and 90% points. Its count includes its share of the bonds, so a formally empty shell has one too.", "In our tests against measurement (in arXiv:1505.05245 and arXiv:2007.11150), r²SCAN put the d states of Zn and Cd 1.6 to 3.2 eV too high.", "Energies are from the Fermi level, and states are counted down to −12 eV, or −17 for Ba 5p, Zn 3d and B 2p. A shell may have gaps between its marks, so its centre is a mean and needn't be a level. Weight in a distant band can pull a mark far out, and the centre too.", "Densities of states are of both spins, and are converged to about 5%, except beside narrow peaks and in dips. Those at the Fermi level are averaged over about 0.1 eV, so beside a steep edge they take in its tail.", "The rest of the states lies in shells that aren't named, such as most elements' outer s, or in no orbital, as between the atoms. Most metals' empty p shells aren't projected on, so their neighbours' counts and shares take in part of that weight.", "The empty d shell of Ba is projected on for the shares, and not for the counts.", "The d shell of Ba is wide enough to take in part of the neighbours' states, so its weight at the Fermi level can be too high.", "These states are calculated without spin–orbit coupling, which would split Ba 5p and Ir 5d."], "structure": {"cell": {"a": 4.174, "c": 6.075}, "sites": [["Ba", "1a", 0, 0, 0], ["Ir", "2e", 0, 0.5, 0.5], ["Zn", "2h", 0.5, 0.5, 0.2388], ["B", "1b", 0, 0, 0.5]], "relaxed_in": "r²SCAN", "starting_structure": "a calculated one from the Alexandria database"}, "values": {"filled_shells": {"Ba 5p": {"electrons_per_atom": 6.0, "centre_eV": -13.55, "lower_mark_eV": -13.8, "upper_mark_eV": -12.3}, "Ir 5d": {"electrons_per_atom": 8.2, "centre_eV": -3.27, "lower_mark_eV": -6.3, "upper_mark_eV": -1.5}, "Zn 3d": {"electrons_per_atom": 10.0, "centre_eV": -7.34, "lower_mark_eV": -7.6, "upper_mark_eV": -6.9}, "B 2p": {"electrons_per_atom": 2.7, "centre_eV": -4.47, "lower_mark_eV": -7.8, "upper_mark_eV": -1.5}}, "states_at_the_fermi_level_per_eV_per_atom": 0.33, "mean_states_per_eV_per_atom_in_ranges_from_the_fermi_level": {"−1.5 to 0 eV": 0.36, "−0.3 to 0 eV": 0.26, "0 to 0.3 eV": 0.44, "0 to 1.5 eV": 0.44}, "shares_at_the_fermi_level_percent": {"Ba 5d": 35, "Ir 5d": 23, "B 2p": 8, "Zn 3d": 1, "the rest": 33}, "states_at_the_fermi_level_per_eV_per_atom_of_its_element": {"Ba 5d": 0.69, "Ir 5d": 0.23, "Zn 3d": 0.008, "B 2p": 0.15}}, "ground_state": {"method": "r²SCAN", "program": "our DFT code", "energy_above_hull_meV_per_atom": 3, "magnetic_order": "none"}, "notes_on_the_results": {"notes": ["Within 1.5 eV of the Fermi level the density of states, per eV and atom and averaged over about 0.1 eV, is highest (1.10) at +1.20 eV. Within 1.5 eV of the Fermi level it is lowest (0.12) at +0.65 eV."]}, "run_times": {"this_property": ["Our DFT code, r²SCAN single point with density of states, 2 runs (6 atoms, 486 k-points, 2,816-point k-mesh for the density of states): 29 to 30 s each on 4 vCPUs (AMD EPYC).", "Of these, the runs added for the analysis of the shells (methods run: r²SCAN) used 2.0 vCPU-minutes.", "Of these, the runs added for the analysis of the Fermi level (methods run: r²SCAN) used 1.9 vCPU-minutes.", "A calculation may also rest on runs that weren't added for it."]}}